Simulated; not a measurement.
{"formula": "LaPtCuGe2", "space_group": "P4/nmm", "property": "electric field gradients and quadrupole couplings", "method": {"name": "r²SCAN", "program": "dft", "known_error": "These runs use's own PAW data, which differ from the ground state's."}, "notes": ["The gradients are for atoms at rest. Vzz is the tensor's principal value of largest size. A coupling is the size of eQVzz/h, for the isotope's tabulated quadrupole moment Q (Stone, IAEA, INDC(NDS)-0833, 2021). A site's number counts its element's sites in the structure's order.", "Spin–orbit coupling is left out, which can move the gradients at and beside Pt. In our tests it moved some heavy elements' by next to nothing, and Bi's in Bi₂Se₃ by over half.", "We haven't compared a gradient at Pt with measurement, so the known error doesn't cover it."], "caution": "Some of these results are doubtful; see the notes after them.", "values": {"sites": {"La": {"Vzz_1e21_V_per_m2": 7.05, "asymmetry": 0.0, "isotope": "139La", "quadrupole_coupling_size_MHz": 35.1, "highest_NQR_line_MHz": 7.52}, "Pt": {"Vzz_1e21_V_per_m2": -4.44, "asymmetry": 0.0, "Vzz_axis": "along c (towards a neighbouring Ge)"}, "Cu": {"Vzz_1e21_V_per_m2": -1.74, "asymmetry": 0.0, "isotope": "63Cu", "quadrupole_coupling_size_MHz": 9.25, "highest_NQR_line_MHz": 4.63}, "Ge1": {"Vzz_1e21_V_per_m2": -7.38, "asymmetry": 0.0, "isotope": "73Ge", "quadrupole_coupling_size_MHz": 35.0, "highest_NQR_line_MHz": 5.83}, "Ge2": {"Vzz_1e21_V_per_m2": 2.76, "asymmetry": 0.0, "isotope": "73Ge", "quadrupole_coupling_size_MHz": 13.1, "highest_NQR_line_MHz": 2.18}}}, "structure": {"origin_choice": 2, "cell": {"a": 4.328, "c": 10.11}, "sites": [["La", "2c", 0.25, 0.25, 0.2437], ["Pt", "2c", 0.25, 0.25, 0.6254], ["Cu", "2a", 0.75, 0.25, 0], ["Ge", "2b", 0.75, 0.25, 0.5], ["Ge", "2c", 0.25, 0.25, 0.8743]], "relaxed_in": "r²SCAN", "starting_structure": "a calculated one from the Open Quantum Materials Database"}, "ground_state": {"method": "r²SCAN", "program": "dft", "energy_above_hull_meV_per_atom": 0, "magnetic_order": "none"}, "notes_on_the_results": {"notes": ["At Pt, a coarser mesh of k-points changes the gradient by 9%.", "By Löwdin's projections in the DFT code, Pt's d orbitals hold 8.93 electrons, and dxy + dx²−y² − (dxz + dyz)/2 − dz² is −0.06, with z along the axis of Vzz. These counts move charge from anions to cations, so they compare only between sites with like neighbours, and to about 0.03 electron. A positive imbalance makes Vzz more positive, but uneven p orbitals, which aren't counted, often outweigh it.", "The gradient at Pt is what is left of large parts that cancel.", "At La, Cu, Ge1 and Ge2, a coarser mesh of k-points may change the gradient by up to a quarter, or by 0.04 × 10²¹ V/m² where it is small.", "The remaining notes are on the crystal's structure and ground state.", "The crystal's relaxation began in space group P2_1/m with 10 atoms in the primitive cell, and ended within 0.03 Å of the higher symmetry of space group P4/nmm."]}, "run_times": {"this_property": ["r²SCAN single point with electric field gradients (10 atoms, 2,048 k-points): 1.8 min on 16 vCPUs (Intel Xeon).", "r²SCAN single point with electric field gradients on a coarser k-mesh as a check (10 atoms, 968 k-points): 3.1 min on 4 vCPUs (Intel Xeon).", "r²SCAN single point (10 atoms, 486 k-points): 24 s on 16 vCPUs (AMD EPYC).", "Together these used 48 vCPU-minutes."]}}